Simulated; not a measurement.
{"material": "amorphous In₈₈Si₁₂ oxide", "nominal_atomic_percent": {"In": 34.38, "O": 60.94, "Si": 4.69}, "how_its_cells_were_made": "The learned potential PET-MAD-S 1.6 cooled 6 melts of about 99 atoms (starting temperature 3100 to 3600 K) at 68 to 240 K/ps, with its pressure corrected to DFT's, to 45% of their starting temperature, and then to 300 K in a few ps. VASP, in r²SCAN+rVV10 without spin, then relaxed each glass's atoms and volume at 0 K. Springs kept the hot anions from pairing. So fast a quench leaves more disorder than a real glass has, and the composition may really crystallise or unmix.", "cell": "Number 3 of 6. One cell's values scatter about the glass's.", "atoms_in_the_cell": {"In": 34, "O": 61, "Si": 5}, "structure": {"method": "A learned potential's quench, last relaxed in r²SCAN+rVV10 by our DFT code.", "cubic_cell_side_angstrom": 11.194, "positions_angstrom": {"In": [[0.96, 7.77, 0.24], [6.31, 10.55, 10.37], [6.03, 9.66, 4.15], [7.94, 0.15, 1.62], [2.48, 6.6, 8.6], [7.84, 7.25, 5.58], [0.76, 0.5, 0.4], [10.0, 2.58, 2.0], [4.08, 6.61, 5.6], [5.95, 4.06, 6.16], [6.04, 7.06, 8.83], [0.09, 6.86, 5.82], [4.03, 6.94, 0.65], [8.34, 5.12, 0.24], [9.41, 10.11, 6.62], [2.32, 4.1, 6.84], [0.13, 1.55, 6.75], [3.2, 9.82, 9.48], [9.5, 1.05, 9.52], [7.68, 1.18, 4.79], [2.28, 1.25, 3.2], [9.42, 6.8, 8.64], [0.18, 9.38, 8.72], [6.2, 3.03, 2.58], [1.98, 7.19, 3.16], [5.63, 9.78, 7.01], [6.37, 2.55, 9.0], [4.01, 1.23, 6.4], [10.0, 6.04, 2.74], [2.33, 9.72, 6.07], [2.75, 4.04, 1.69], [6.06, 6.28, 3.07], [2.22, 2.46, 9.48], [4.14, 1.4, 0.48]], "O": [[9.58, 6.78, 4.61], [9.17, 4.8, 9.5], [7.24, 4.8, 2.21], [2.19, 4.5, 8.89], [9.93, 2.62, 8.08], [0.64, 3.36, 5.73], [0.43, 1.24, 9.68], [9.54, 0.98, 0.44], [1.73, 3.31, 3.36], [2.84, 7.71, 10.32], [1.46, 8.28, 4.87], [2.14, 2.49, 0.43], [7.59, 3.74, 7.63], [2.24, 5.97, 1.24], [10.22, 3.75, 3.72], [4.5, 8.74, 5.5], [0.8, 5.58, 4.11], [4.16, 2.35, 2.39], [4.45, 9.81, 0.12], [2.05, 8.72, 8.02], [9.41, 0.86, 5.87], [8.07, 2.02, 2.63], [7.63, 6.8, 7.6], [4.75, 4.68, 1.2], [11.11, 7.41, 9.67], [1.88, 6.17, 6.63], [7.64, 9.49, 0.47], [10.24, 8.17, 7.11], [9.52, 10.32, 8.75], [3.93, 4.44, 5.63], [7.53, 9.3, 6.18], [2.17, 2.04, 7.39], [0.32, 1.12, 2.34], [7.75, 10.7, 3.54], [2.93, 8.52, 1.75], [8.62, 7.02, 1.37], [6.79, 3.94, 10.68], [6.2, 0.92, 0.59], [5.6, 9.16, 9.0], [3.98, 6.49, 3.46], [7.61, 7.15, 10.31], [10.06, 4.53, 1.19], [2.65, 0.44, 5.0], [5.84, 0.22, 5.64], [5.06, 2.64, 7.44], [1.09, 9.81, 10.66], [7.04, 7.93, 3.73], [4.94, 5.82, 10.16], [6.23, 5.88, 5.24], [3.43, 0.68, 9.88], [7.36, 0.79, 9.19], [4.4, 6.73, 7.66], [9.95, 5.22, 7.14], [5.98, 7.47, 1.18], [2.69, 11.17, 1.52], [4.76, 10.33, 2.72], [0.42, 10.67, 6.83], [6.41, 2.79, 4.62], [0.17, 7.54, 2.1], [4.53, 3.09, 10.22], [3.75, 10.64, 7.46]], "Si": [[0.52, 3.98, 4.24], [3.75, 9.9, 1.6], [7.47, 7.86, 0.6], [5.23, 4.4, 10.86], [9.18, 4.08, 8.01]]}}, "density": {"method": "The volume that VASP's r²SCAN+rVV10 gave after the learned potential's quench.", "known_error": "It was 4% from the measured density (root mean square) in 45 oxide glasses and dense films.", "g_per_cm3": 5.94}, "thermal_conductivity": {"method": "Calculated by the harmonic theory of Allen and Feldman, in r²SCAN+rVV10 without spin, by our plane-wave PAW DFT code. That relaxed the cell's atoms again at its volume, to 0.003 eV/Å, and found its force constants by perturbation theory, at 500 eV and Γ. They were interpolated to 4×4×4 wavevectors, with the long-ranged forces of the Born charges. A mode's diffusivity sums its couplings to the others by the heat flux, and we gave that sum's delta function a Gaussian's standard deviation of 1 meV, which is four spacings of the lower half of the modes. The modes have Bose–Einstein statistics, and the structure is frozen at every temperature. Anharmonicity, the long free paths of sound waves, any electrons' heat and a film's interfaces are left out.", "known_error": "It usually reads low, and it failed its check on films. For about 55 bulk oxide glasses at room temperature, it gave a median 0.8 of the measured value, and 0.65 to 1.1 for eight in ten. About a quarter of those were measured as diffusivities, which we multiplied by our own heat capacities. For 19 oxide and nitride films the median was 0.8 too, but that range was 0.5 to 1.6, and it predicted the changes between one laboratory's films no better than assuming none. In–Zn and In–Ga–Zn oxides read 0.45 to 0.75, and no oxide of Hf or Zr could be checked. Other temperatures are nearly unchecked, and the cold values can be much lower still, as Si₃N₄'s was at 100 K.", "at_300_k_w_per_m_k": 0.639, "along_x_y_and_z_at_300_k_w_per_m_k": [0.583, 0.661, 0.673], "by_temperature_w_per_m_k": {"100 K": 0.386, "150 K": 0.49, "200 K": 0.559, "250 K": 0.607, "300 K": 0.639, "400 K": 0.678, "500 K": 0.7, "600 K": 0.713}}, "dielectric_response": {"method": "Perturbation theory in r²SCAN+rVV10 by our DFT code, on a shifted 2×2×2 mesh, with the ions' part from the harmonic modes at Γ. One soft mode can dominate that part in a cell.", "known_error": "These weren't themselves checked against measurements. In 356 oxide cells both constants were a median 2% above those of a method in VASP, whose static constant erred by about 25% against measured oxides. That one was 1.6 to 1.8 times too high for five of nine films with much La or Zr, and only 0.4 to 0.6 of the four highest measured constants, those of Nb₂O₅, SrTa₂O₆, LaLuO₃ and a bismuth borate.", "electronic_dielectric_constant": 3.97, "static_dielectric_constant": 12.8, "mean_born_charges_e": {"In": 3.18, "O": -2.04, "Si": 3.24}}, "notes_on_the_results": {"remarks": ["1 of the 6 melts showed Bragg peaks at first, and ended amorphous only when cooled again, faster."]}, "run_times": ["r²SCAN+rVV10 relaxation, perturbation theory with a field and Allen–Feldman sums in our DFT code (100 atoms): 633 s on 16 vCPUs (AMD EPYC)."]}